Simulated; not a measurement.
{"formula": "GaAl4P5", "space_group": "Imm2", "property": "point defect", "of": {"defect": "Ga vacancy"}, "method": {"name": "HSE06 supercell at one k-point, with the atoms held where r²SCAN left them after a search in PBEsol, and corrected for its size", "program": "VASP 6.6.1, with our DFT code for the band gap and the permittivities, and pydefect 0.10.1 for the correction", "known_error": "This sort of defect wasn't checked systematically, but donors' levels deeper than 0.1 eV were 0.3 eV from measured ones on average, and anion vacancies' 0.5 eV; it binds localised holes less deeply than our study in r²SCAN, by up to 2 eV in the widest gaps."}, "notes": ["At a charge of −1 or above, the vacancy's holes can bond the anions around it in many ways. So further starting structures brought those anions together, or moved one towards the empty site. The most promising new structures, if any, were also relaxed in r²SCAN, and count where it finds them clearly lower. A still lower one isn't ruled out.", "The remaining notes are on the crystal's structure and ground state.", "The gap in r²SCAN is typically 20 to 30% too narrow, by our tests."], "caution": "Some of these results are doubtful; see the notes after them.", "structure": {"cell": {"a": 3.873, "b": 19.354, "c": 5.471}, "sites": [["Ga", "2a", 0, 0, 0], ["Al", "4d", 0, 0.1998, 0.0002], ["Al", "4d", 0, 0.4002, 0], ["P", "2b", 0, 0.5, 0.7497], ["P", "4d", 0, 0.0999, 0.7497], ["P", "4d", 0, 0.3, 0.7502]], "relaxed_in": "r²SCAN", "starting_structure": "a guess, made by putting other elements into another crystal's structure, and relaxing or resizing it with learned potentials"}, "values": {"host_band_gap_eV": 2.27, "stable_charges": [3, 1, -1, -2, -3], "transition_levels": [{"charges": "+3/+1", "above_valence_band_eV": 0.79, "below_conduction_band_eV": 1.49}, {"charges": "+1/-1", "above_valence_band_eV": 1.25, "below_conduction_band_eV": 1.02}, {"charges": "-1/-2", "above_valence_band_eV": 1.27, "below_conduction_band_eV": 1.01}, {"charges": "-2/-3", "above_valence_band_eV": 1.76, "below_conduction_band_eV": 0.51}]}, "ground_state": {"method": "r²SCAN", "program": "our DFT code", "energy_above_hull_meV_per_atom": 2, "magnetic_order": "none"}, "notes_on_the_results": {"notes": ["Charges from +3 to −3 were calculated, in a supercell of 50 atoms whose images lie 9.5 Å apart. There, at one mean-value k-point, away from Γ, VASP relaxed 45 defect structures with PBEsol, and then, with r²SCAN, the best at each charge that the defect held. A relaxation stops, often at its first step in the second functional, once it is predicted to gain under 4 meV more in the first or 8 meV in the second, and that gain is counted. One that runs out of steps may have up to 50 meV left. The size correction (after Kumagai and Oba) uses a static permittivity of 9.9.", "VASP then ran HSE06 on eight of the defect's structures and on the perfect cell, with the atoms held. Those are the states that were stable in r²SCAN or might become so, and the hybrid hasn't tested any other charge. The valence-band top is the perfect cell's highest level, moved by r²SCAN's step from its k-point to the true top, and the gap of 2.3 eV is HSE06's by our DFT code.", "As the Fermi level rises through the gap, the defect's charge goes from +3 to +1, then −1, then −2, then −3. (+3/+1) lies 0.79 eV above the valence-band top and 1.49 eV below the conduction-band bottom. It takes more than one electron at once (negative U), and there the charge +2 lies 0.15 eV higher. (+1/−1) lies 1.25 eV above the valence-band top and 1.02 eV below the conduction-band bottom. It takes more than one electron at once (negative U), and there the charge 0 lies 0.42 eV higher. (−1/−2) lies 1.27 eV above the valence-band top and 1.01 eV below the conduction-band bottom. (−2/−3) lies 1.76 eV above the valence-band top and 0.51 eV below the conduction-band bottom.", "Counting from the valence-band top, the study from r²SCAN's energies, in the same gap, has (+3/+1) at 0.78 eV; (+1/−1) at 1.10 eV; (−1/−2) unsettled at 1.37 eV; (−2/−3) at 1.88 eV. That study's energy at a charge of −2 isn't plain r²SCAN's, whose self-interaction tends to spread a carrier. The trapped hole's energy is taken from its orbital, as calculated in the same structure without that carrier.", "At a charge of −3, its 4 nearest P (at first 2.37 Å away) move about 0.1 Å inwards. At a charge of −2, with one unpaired electron and 62% of the atoms' spin on one P, its 4 nearest P (at first 2.37 Å away) move by up to 0.1 Å outwards and 0.1 Å inwards. At a charge of −1, with two unpaired electrons and 72% of the atoms' spin on three P, its 4 nearest P (at first 2.37 Å away) move about 0.05 Å inwards. At a charge of +1, one P atom nearby moves 2.4 Å, into the empty site, and then has 3 P at 2.27 Å. At a charge of +3, one P atom nearby moves 2.3 Å, into the empty site, and then has 3 P at 2.25 Å.", "With self-interaction taken out, the study in r²SCAN traps a hole 1.88 eV from the valence-band top, at a charge of −2. Methods can differ by half an eV or more on such a carrier, even on one structure.", "Each charge's spin was chosen at a k-point that splits degenerate levels, and in PBEsol unless another came close there, so a higher one may be the true one. At a charge of +1 and +3 it has in effect become P on Ga's site beside a vacancy of P. No barrier to that change was calculated, so a plain vacancy may persist, with other levels. Only the nearest neighbours are listed, so longer bonds may be left out."]}, "run_times": {"this_property": ["Our DFT code, r²SCAN single point (10 atoms, 48 k-points): 7 s on 4 vCPUs (AMD EPYC).", "Our DFT code, HSE06 single point with band energies (10 atoms, 64 k-points, bands at 2 k-points): 63 s on 16 vCPUs (AMD EPYC).", "Our DFT code, r²SCAN single point with band energies (10 atoms, 144 k-points, bands at 4 k-points): 11 s on 4 vCPUs (AMD EPYC).", "Our DFT code, r²SCAN DFPT Γ-point phonons, permittivity and Born charges with their ground state (10 atoms, 80 k-points, further k-points of its own for the field's response): 35 s on 16 vCPUs (AMD EPYC).", "pydefect, finite-size charge corrections, 58 runs: 2 to 4 s each on 4 vCPUs, summing to 2.2 min.", "Its runs, timed or not, include those on the perfect crystal, and the semilocal search for the defect's structures."]}}